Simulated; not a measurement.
{"formula": "AcCrSbO6", "space_group": "Cc", "property": "altermagnetism and spin splitting", "method": {"name": "r²SCAN+U (U = 1 eV on Cr)", "program": "dft", "known_error": "Its classing of a given order agreed with a second analysis for all 137 antiferromagnets in our tests, so it is as sure as the calculated order and structure."}, "notes": ["In the calculated order, spins are parallel out to 5.16 Å, and opposed in all of the Cr–Cr pairs at 5.20 Å and in half at 6.14 Å. The real crystal's pattern can be another.", "The values leave out spin–orbit coupling.", "The remaining notes are on the crystal's structure and ground state.", "In our tests on oxides, the gap in r²SCAN with a U missed measured ones by 0.5 eV on average, and was about as often too wide as too narrow.", "r²SCAN+U can choose the wrong magnetic order, or give one to a crystal that really has none.", "With a U, an order of the d orbitals can distort a crystal far more than it really does."], "values": {"is_altermagnet": false, "largest_spin_moment_within_a_sphere_μB": 1.69, "best_other_order_less_best_altermagnet_meV_per_magnetic_atom": -2.6}, "structure": {"cell": {"a": 5.158, "b": 9.039, "c": 10.751, "beta": 90.71}, "sites": [["Cr", "4a", 0, 0.1637, 0], ["Ac", "4a", 0.0026, 0.496, 0.75], ["Sb", "4a", 0.0095, 0.1653, 0.4999], ["O", "4a", 0.1277, 0.0012, 0.8964], ["O", "4a", 0.193, 0.307, 0.8988], ["O", "4a", 0.2135, 0.3098, 0.3973], ["O", "4a", 0.3161, 0.1911, 0.101], ["O", "4a", 0.3244, 0.1893, 0.6031], ["O", "4a", 0.3987, 0.4903, 0.6023]], "relaxed_in": "r²SCAN+U (U = 1 eV on Cr)", "starting_structure": "a calculated one from the Alexandria database"}, "ground_state": {"method": "r²SCAN+U", "program": "dft", "energy_above_hull_meV_per_atom": 17, "magnetic_order": "antiferromagnetic"}, "notes_on_the_results": {"notes": ["It isn't an altermagnet, since a translation takes one spin's atoms to the other's, which makes the two spins' bands the same at every k-point. Of the orders that were searched, the best altermagnet lies 2.6 meV per Cr higher. That compares the best order of each sort on the structure and k-points of the search's rougher runs, and so leaves out what each gains by relaxing.", "The remaining notes are on the crystal's structure and ground state.", "The crystal's relaxation began in space group P-31c with 18 atoms in the primitive cell, and didn't keep that symmetry."]}}